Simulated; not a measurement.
{"subject": "a clean grain boundary", "material": "Mo (bcc)", "boundary": "Σ11 (441)/(-2-25)[1-10] asymmetric tilt boundary", "method": "Plane-wave PAW DFT in our DFT code, at 0 K, without vibrations or spin–orbit coupling. The cell is a periodic bicrystal of 95 atoms, with two equivalent boundaries about 13 Å apart. r²SCAN relaxed its atoms (to 0.01 eV/Å, from a shaken start in place of the program's test for saddles) and its third vector, with the other two held at r²SCAN's bulk lattice. The boundary's energy is the bicrystal's excess over the perfect crystal, on the same k-points in the plane. The work of separation is the energy to part one boundary into two faces in the same repeat, so it has no plastic work and no larger reconstruction. The faces are as the cut leaves them, and may keep part of the boundary. r²SCAN relaxed the faces on a coarser mesh, and their energy is on the bicrystal's. The values in PBEsol and RPBE are single points on r²SCAN's structures, scaled evenly to each method's own bulk volume. The bicrystal's mesh has 64 k-points, a Gaussian smearing of 0.15 eV is extrapolated to none, and the smooth cutoff's middle is 450 eV in r²SCAN, 450 eV in PBEsol and 450 eV in RPBE. The search for lower electronic states was on for these energies.", "search": "Potentials only proposed the structures. 1,142 trials, many with annealing, varied the grains' slide and the boundary's number of atoms, in repeats of up to 2 coincidence cells. Most ran on the learned potential NEP89, and the learned potential PET-MAD ranked the best. The first two searches, which were independent, ended on the same energy. r²SCAN relaxed 4 candidates, and this is the lowest that ended soundly, or the simplest within 0.003 J/m² plus 0.7% of it. The cut is the weakest that the potential found among 83 flat and wavy ones.", "lab_check": "This sort missed its lab check, of clean boundaries in metals. The median of three of our higher-energy boundaries stood for a polycrystal. The energies were measured hot, and ours are at 0 K. Works of separation are unchecked.", "our_tests": "These are of samples from all our crystals. Of 62 boundaries searched again, about three times as long and from other seeds, 4 fell by 3 to 5% in energy and no other by over 1%. In 30, grains 1.7 times as thick changed the energy by 1.3% on average (at most 6.5%), and the excess volume by 0.03 Å (10% of its mean). Relaxing 13 again, with no symmetry and the program's own tolerances and test for saddles, left 12 within 0.5%, while one grain of the other transformed. On six, VASP's r²SCAN was within 3% of our DFT code's in the work of separation, and in the energy within 4%, or 0.003 J/m² for a twin of 0.02.", "geometry": {"disorientation_deg": 50.5, "lower_grain's_directions": {"x": "[1-10]", "y": "[11-8]"}, "r²SCAN_lattice_constants_A": [3.151, 3.151, 3.151], "in_series": ["the misorientation of the (113) twin, on other planes through [1-10], at 54.7° (the plane's inclination to (113))"]}, "boundary_energy_J_m2": {"r²SCAN": 2.193, "PBEsol": 2.133, "RPBE": 1.953}, "work_of_separation_J_m2": {"r²SCAN": 4.3, "PBEsol": 4.59, "RPBE": 3.7}, "agreement": "The methods agree on the sign of the boundary's energy, and span 11% of r²SCAN's value. The methods agree on the sign of the work of separation, and span 21% of r²SCAN's value.", "r²SCAN_form": {"about": "A bond joins atoms within 3.8 Å. An atom is disturbed if its nearest shells, of twelve or more atoms, lie, as a root mean square, over a tenth of the shortest bond from their places in either grain. A hole's radius is the distance from its middle to the nearest nucleus. Counts are for one boundary.", "excess_volume_A3_per_A2": 0.26, "repeat_in_coincidence_cells": 1, "repeat's_area_A2": 57.0, "the_boundary's_plane_is": "no mirror or glide plane", "disturbed_atoms_per_nm2": 31.6, "net_bonds_missing_per_nm2": 14.0, "bonds_cut_in_separation_per_nm2": 54.4, "shortest_distances_A": {"bicrystal": {"Mo–Mo": 2.41}, "bulk": {"Mo–Mo": 2.73}}, "roomiest_hole's_radius_A": {"bicrystal": 2.14, "bulk": 1.76}}, "r²SCAN_sites": {"about": "The 12 most disturbed of the boundary's unlike sites, and then the bulk's.", "columns": ["element", "height_over_the_boundary_A", "in_each_repeat", "bonds", "shortest_bond_A", "mean_bond_A", "voronoi_volume_A3", "bader_charge_e"], "rows": [["Mo", 0.53, 1, 11, 2.41, 2.78, 15.4, -0.13], ["Mo", 0.12, 1, 12, 2.57, 2.82, 15.5, -0.1], ["Mo", -0.6, 1, 12, 2.52, 2.89, 16.2, -0.17], ["Mo", -0.27, 1, 12, 2.56, 2.85, 15.9, -0.12], ["Mo", -0.74, 1, 15, 2.7, 3.11, 18.3, 0.08], ["Mo", 1.66, 1, 13, 2.58, 2.94, 15.6, -0.18], ["Mo", -1.13, 1, 15, 2.64, 3.06, 17.3, 0.08], ["Mo", 1.29, 1, 14, 2.62, 2.98, 16.5, 0.04], ["Mo", -1.73, 1, 12, 2.41, 2.83, 15.1, -0.09], ["Mo", 1.78, 1, 14, 2.52, 3.04, 17.4, 0.06], ["Mo", 0.5, 1, 14, 2.7, 3.03, 18.0, 0.12], ["Mo", 0.86, 1, 14, 2.63, 2.99, 17.0, 0.06], ["Mo", "bulk", null, 14, 2.73, 2.91, 15.6, 0.0]]}, "r²SCAN_other_forms": [{"repeat_in_coincidence_cells": 1, "boundary_energy_J_m2": 2.202, "excess_volume_A3_per_A2": 0.26}, {"repeat_in_coincidence_cells": 2, "boundary_energy_J_m2": 2.247, "excess_volume_A3_per_A2": 0.26}], "r²SCAN_structure": {"about": "The relaxed bicrystal, in Cartesian Å. One boundary lies at z = 13.28, and the other at about 2.", "cell": [[4.456, 0.0, 0.0], [-2.228, 12.799, 0.0], [0.0, -3.906, 26.569]], "atoms": ["Mo 3.34 2.50 0.06", "Mo 1.11 12.68 0.18", "Mo 1.11 9.98 0.55", "Mo 1.11 7.23 0.98", "Mo -1.11 12.04 1.32", "Mo 1.11 4.41 1.35", "Mo -1.11 9.27 1.72", "Mo -1.11 6.39 2.11", "Mo 3.34 3.34 2.44", "Mo 1.11 1.63 2.58", "Mo 3.34 0.11 2.98", "Mo -1.11 11.21 3.57", "Mo 1.11 9.64 3.60", "Mo -1.11 8.12 4.03", "Mo 1.11 6.55 4.08", "Mo 3.34 5.03 4.41", "Mo 1.11 3.51 4.58", "Mo 3.34 1.94 4.88", "Mo 1.11 0.44 5.21", "Mo 1.11 11.65 5.56", "Mo -1.11 10.09 5.87", "Mo 1.11 8.53 6.12", "Mo -1.11 6.98 6.36", "Mo 1.11 5.42 6.58", "Mo 3.34 3.88 6.81", "Mo 1.11 2.33 7.10", "Mo 3.34 0.77 7.38", "Mo 1.11 -0.77 7.75", "Mo 1.11 10.47 8.03", "Mo -1.11 8.92 8.31", "Mo 1.11 7.37 8.55", "Mo -1.11 5.82 8.77", "Mo 1.11 4.26 9.01", "Mo 3.34 2.71 9.26", "Mo 1.11 1.15 9.57", "Mo 3.34 -0.44 9.92", "Mo -1.11 10.86 10.25", "Mo 1.11 9.29 10.55", "Mo -1.11 7.77 10.72", "Mo 1.11 6.24 11.05", "Mo 3.34 4.68 11.10", "Mo 1.11 3.16 11.53", "Mo 3.34 1.59 11.55", "Mo 1.11 -0.11 12.15", "Mo 3.34 -1.63 12.55", "Mo -1.11 9.46 12.69", "Mo -1.11 6.41 13.01", "Mo 3.34 3.53 13.41", "Mo 1.11 8.39 13.78", "Mo 3.34 0.75 13.81", "Mo 1.11 5.57 14.14", "Mo 1.11 2.82 14.58", "Mo 1.11 0.12 14.95", "Mo -1.11 10.30 15.07", "Mo -1.11 7.60 15.28", "Mo -1.11 4.84 15.65", "Mo 3.34 2.11 16.05", "Mo 3.34 -0.64 16.27", "Mo 1.11 9.50 16.37", "Mo 1.11 6.79 16.65", "Mo 1.11 4.08 17.00", "Mo 1.11 1.34 17.36", "Mo 1.11 -1.41 17.58", "Mo -1.11 8.71 17.78", "Mo -1.11 6.01 18.07", "Mo 3.34 3.29 18.41", "Mo 3.34 0.55 18.72", "Mo 3.34 -2.16 18.93", "Mo 1.11 7.95 19.14", "Mo 1.11 5.23 19.46", "Mo 1.11 2.51 19.78", "Mo 1.11 -0.21 20.05", "Mo 1.11 -2.93 20.28", "Mo -1.11 7.16 20.53", "Mo -1.11 4.45 20.85", "Mo 3.34 1.73 21.16", "Mo 3.34 -0.98 21.42", "Mo 1.11 9.11 21.65", "Mo 1.11 6.38 21.91", "Mo 1.11 3.66 22.24", "Mo 1.11 0.94 22.56", "Mo 1.11 -1.74 22.76", "Mo -1.11 8.34 22.98", "Mo -1.11 5.61 23.29", "Mo 3.34 2.88 23.63", "Mo 3.34 0.19 23.91", "Mo 3.34 -2.50 24.11", "Mo 1.11 7.55 24.34", "Mo 1.11 4.82 24.70", "Mo 1.11 2.10 25.05", "Mo 1.11 -0.60 25.33", "Mo 1.11 -3.26 25.43", "Mo -1.11 6.78 25.65", "Mo -1.11 4.05 26.05", "Mo 3.34 1.29 26.42"]}, "run_times": ["search for the boundary's low forms, on the learned potential NEP89 (in LAMMPS) and the learned potential PET-MAD, 2 runs: 360 to 514 s each on 16 vCPUs (AMD EPYC, Intel Xeon).", "r²SCAN relaxation of the bulk, in our DFT code (1 atoms): 12 s on 16 vCPUs (AMD EPYC).", "r²SCAN relaxation of one form of the boundary, with single points of it and of the perfect crystal, in our DFT code, 3 runs (95 atoms): 442 to 800 s each on 16 vCPUs (AMD EPYC).", "r²SCAN relaxation of one form of the boundary, with single points of it and of the perfect crystal, in our DFT code (182 atoms): 630 s on 32 vCPUs (AMD EPYC).", "r²SCAN single points of the bicrystal and the perfect crystal, in our DFT code, 2 runs (95 atoms): 1,872 to 3,956 s each on 16 vCPUs (AMD EPYC).", "search for the weakest cut, on the learned potential PET-MAD (95 atoms): 93 s on 16 vCPUs (AMD EPYC).", "r²SCAN relaxation and single point of the cleaved cell, in our DFT code (95 atoms): 1,722 s on 32 vCPUs (AMD EPYC).", "PBEsol relaxation of the bulk, in our DFT code (1 atoms): 13 s on 16 vCPUs (AMD EPYC).", "PBEsol single points of the bicrystal and the perfect crystal, in our DFT code (95 atoms): 875 s on 16 vCPUs (AMD EPYC).", "PBEsol single point of the cleaved cell, in our DFT code (95 atoms): 441 s on 32 vCPUs (AMD EPYC).", "RPBE relaxation of the bulk, in our DFT code (1 atoms): 13 s on 16 vCPUs (AMD EPYC).", "RPBE single points of the bicrystal and the perfect crystal, in our DFT code (95 atoms): 757 s on 16 vCPUs (AMD EPYC).", "RPBE single point of the cleaved cell, in our DFT code (95 atoms): 689 s on 32 vCPUs (AMD EPYC).", "r²SCAN single points of the bicrystal and the perfect crystal, in our DFT code (182 atoms): 2,436 s on 32 vCPUs (AMD EPYC)."]}